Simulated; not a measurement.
{"formula": "Ni5CuGe3", "space_group": "P6_3/mcm", "property": "electric field gradients and quadrupole couplings", "method": {"name": "r²SCAN", "program": "our DFT code", "known_error": "In our tests on 74 crystals, 83 quadrupole couplings of various elements lay typically 10% from the measured ones, and within 25% four times in five, though small ones can be far off."}, "notes": ["The gradients are for atoms at rest. Vzz is the tensor's principal value of largest size. A coupling is the size of eQVzz/h, for the isotope's tabulated quadrupole moment Q (Stone, IAEA, INDC(NDS)-0833, 2021). A site's number counts its element's sites in the structure's order."], "caution": "Some of these results are doubtful; see the notes after them.", "structure": {"cell": {"a": 6.947, "c": 5.032}, "sites": [["Ni", "4d", "1/3", "2/3", 0], ["Ni", "6g", 0.3102, 0, 0.25], ["Cu", "2b", 0, 0, 0], ["Ge", "6g", 0.6423, 0, 0.25]], "relaxed_in": "r²SCAN", "starting_structure": "a calculated one from the Alexandria database"}, "values": {"sites": {"Ni1": {"Vzz_1e21_V_per_m2": -2.15, "asymmetry": 0.0, "isotope": "61Ni", "quadrupole_coupling_size_MHz": 8.44, "highest_NQR_line_MHz": 4.22}, "Ni2": {"Vzz_1e21_V_per_m2": -0.91, "asymmetry": 0.41, "isotope": "61Ni", "quadrupole_coupling_size_MHz": 3.56, "highest_NQR_line_MHz": 1.83}, "Cu": {"Vzz_1e21_V_per_m2": -1.77, "asymmetry": 0.0, "Vzz_axis": "along c (towards a neighbouring Cu)", "isotope": "63Cu", "quadrupole_coupling_size_MHz": 9.4, "highest_NQR_line_MHz": 4.7}, "Ge": {"Vzz_1e21_V_per_m2": 7.87, "asymmetry": 0.16, "isotope": "73Ge", "quadrupole_coupling_size_MHz": 37.3, "highest_NQR_line_MHz": 6.2}}}, "ground_state": {"method": "r²SCAN", "program": "our DFT code", "energy_above_hull_meV_per_atom": 42, "magnetic_order": "none"}, "notes_on_the_results": {"notes": ["By Löwdin's projections, Cu's d orbitals hold 9.74 electrons, and dxy + dx²−y² − (dxz + dyz)/2 − dz² is 0.00, with z along the axis of Vzz. These counts move charge from anions to cations, so they compare only between sites with like neighbours, and to about 0.03 electron. A positive imbalance makes Vzz more positive, but uneven p orbitals, which aren't counted, often outweigh it.", "The gradient at Ni1 and Ni2 is less sure than the known error says. In our repeats of gradients over 0.3 × 10²¹ V/m² that passed our other checks, our DFT code's and VASP's sizes differed by over a quarter at 17 of 48 sites of Ni and 12 of 44 of Ir, against 4% of all others.", "At Ni1, Ni2 and Ge, a coarser mesh of k-points may change the gradient by up to a quarter, or by 0.04 × 10²¹ V/m² where it is small."]}, "run_times": {"this_property": ["Our DFT code, r²SCAN single point with electric field gradients (18 atoms, 1,053 k-points): 17 s on 16 vCPUs (AMD EPYC).", "Our DFT code, r²SCAN single point with electric field gradients (18 atoms, 490 k-points): 68 s on 4 vCPUs (Intel Xeon).", "Our DFT code, r²SCAN single point (18 atoms, 490 k-points): 1.7 min on 4 vCPUs (Intel Xeon).", "Together these used 16 vCPU-minutes."]}}